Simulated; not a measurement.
{"material": "amorphous La₀.₈Al₀.₂O₁.₂₉N₀.₁₄ on Si₃Ge", "family": "amorphous insulators on silicon, germanium and other cubic channels", "design": {"channel": "Si3Ge", "host": "La", "guest": "Al", "share": 0.2, "nitrogen": 0.1}, "what": "one periodic stack of amorphous La₀.₈Al₀.₂O₁.₂₉N₀.₁₄ and Si₃Ge(001), with two interfaces", "formula": "Al9La36Ge24N7O73Si64", "method": "A stack is periodic, with two abrupt interfaces on Si₃Ge(001), and has no native oxide, interlayer, hydrogen or fixed charge. The insulator has just enough extra anions to take the electrons of the faces' cut bonds. The channel is an unstrained, ordered cell of eight atoms, and not a random alloy. The insulator was melted and quenched between the faces by the learned potential PET-MAD, with every mass set to 25 u, under restraints that keep the channel whole, its back bonds free of anions, the anions apart and the film unpolarised. Then r²SCAN relaxed it for up to about eight steps at one k-point, with the channel's inner planes held, and lined up the two sides by the potentials at their atoms. The insulator's edges are medians over 6 cells of the glass alone, which PET-MAD quenched and r²SCAN relaxed. They are from PBE0 with 1/ε∞ of exact exchange, in one snapshot of PET-MAD's zero-point and 300 K vibrations. The channel's edges are HSE06's at r²SCAN's lattice, with the valence edge raised as spin–orbit coupling raises r²SCAN's. The code is our DFT code, but for the channel's lattice and spin–orbit shift and the glass's ε∞, which are VASP's.", "check_against_measurements": {"summary": "This method failed its check, against internal photoemission from one group on 12 channels and photoemission from seven groups on silicon. Between channels, a change in the insulator's conduction edge over the channel's valence edge was 0.68 eV off (root mean square), where 0.5 was allowed and predicting no change gives 0.70. A change of insulator was 0.69 eV off for electrons, against 0.64, and 0.87 for holes, against 0.92. Without silica, both were about twice as far off as predicting no change. Against internal photoemission, the conduction edges of insulators other than silica lay 0.5 eV too low on silicon, on average, and 0.5 eV too high on germanium. Barriers for holes were 0.7 eV too high on average, and Al₂O₃'s and HfO₂'s on silicon 0.9 to 2.3 eV too high. Nine of the alloy channels weren't compared, SiGe among them. The channel's gap, which the barrier for electrons subtracts, is unchecked, as are the density, the permittivity and the bonds.", "properties": {}}, "caveats": ["The potential feels no long-range field, and it sets where the ions near the interface end up, and so the interface's dipole. Melting eight pairs again in r²SCAN moved their mean barriers by up to 0.7 eV, and the standard errors leave that out.", "A stack has a gap if r²SCAN gives it over 0.3 eV at its one k-point. The others are averaged in, and the mean is unsound if they are the majority.", "By our own rule, a cell is partly crystallised if its cations' strongest Bragg peak is over half a perfect crystal's. Glassy ones have 0.15 to 0.4 of it, and some lie between.", "The hybrid's gaps of these glasses can miss those of real films by about 2 eV either way. Silica's is 9.9 eV against a measured 8.9 (Afanas'ev and Stesmans, 2000)."], "against_photoemission": "This very pair wasn't compared. In the check's AlLaO₃ on Si, the insulator's conduction edge over the channel's valence edge is within 0.1 eV of one group's measured value, and the barrier for holes is 0.36 eV above what follows from that group's gap of the insulator. Nitrogen moves the valence edge, and this design may miss by another amount.", "this_stack": {"electron_barrier_ev": 1.858, "hole_barrier_ev": 1.401, "r2scan_gap_at_one_k_point_ev": 1.159}, "mean_of_all_stacks": {"electron_barrier_ev": 1.719, "hole_barrier_ev": 1.539, "percent_with_a_gap": 80.0}, "partly_crystallised": false, "strongest_bragg_peak_of_the_cations": 0.207, "mean_atom_of_the_channel_faces": {"bonds_to_insulator_anions": 2.0, "bonds_to_insulator_cations": 0.0, "bonds_along_the_face": 0.0, "share_with_under_four_bonds": 0.0}, "largest_force_left_ev_angstrom": 0.06, "quench_ps": 13.8, "structure_from_learned_potential": {"lattice_angstrom": [[10.99, 0.0, 0.0], [0.0, 10.99, 0.0], [0.0, 0.0, 32.84]], "sites_fractional": [["Si", 0.9761, 0.9859, 0.4212], ["Si", 0.2691, 0.2709, 0.4204], ["Si", 0.0199, 0.5126, 0.4209], ["Si", 0.2158, 0.7249, 0.4194], ["Si", 0.5154, 0.0234, 0.4165], ["Si", 0.7246, 0.2196, 0.4224], ["Si", 0.474, 0.4739, 0.4164], ["Si", 0.7787, 0.7743, 0.4172], ["Ge", 0.1218, 0.3699, 0.3788], ["Si", 0.3742, 0.1309, 0.3772], ["Ge", 0.1165, 0.8743, 0.3787], ["Si", 0.3694, 0.6256, 0.3776], ["Ge", 0.624, 0.367, 0.3782], ["Si", 0.8724, 0.1262, 0.3792], ["Ge", 0.6252, 0.8751, 0.3767], ["Si", 0.882, 0.6255, 0.3782], ["Si", 0.9965, 0.2478, 0.3361], ["Ge", 0.2496, 0.9997, 0.3361], ["Si", 0.9989, 0.7487, 0.3343], ["Ge", 0.247, 0.4977, 0.3346], ["Si", 0.4982, 0.2485, 0.334], ["Ge", 0.752, 0.0028, 0.3341], ["Si", 0.4975, 0.7481, 0.3355], ["Ge", 0.7514, 0.5008, 0.3361], ["Si", 0.1236, 0.1264, 0.2928], ["Si", 0.3764, 0.3736, 0.2928], ["Si", 0.1236, 0.6264, 0.2928], ["Si", 0.3764, 0.8736, 0.2928], ["Si", 0.6236, 0.1264, 0.2928], ["Si", 0.8764, 0.3736, 0.2928], ["Si", 0.6236, 0.6264, 0.2928], ["Si", 0.8764, 0.8736, 0.2928], ["Si", 0.9986, 0.0014, 0.2519], ["Si", 0.2514, 0.2486, 0.2519], ["Si", 0.9986, 0.5014, 0.2519], ["Si", 0.2514, 0.7486, 0.2519], ["Si", 0.4986, 0.0014, 0.2519], ["Si", 0.7514, 0.2486, 0.2519], ["Si", 0.4986, 0.5014, 0.2519], ["Si", 0.7514, 0.7486, 0.2519], ["Ge", 0.1236, 0.3736, 0.2101], ["Si", 0.3764, 0.1264, 0.2101], ["Ge", 0.1236, 0.8736, 0.2101], ["Si", 0.3764, 0.6264, 0.2101], ["Ge", 0.6236, 0.3736, 0.2101], ["Si", 0.8764, 0.1264, 0.2101], ["Ge", 0.6236, 0.8736, 0.2101], ["Si", 0.8764, 0.6264, 0.2101], ["Si", 0.9986, 0.2486, 0.1673], ["Ge", 0.2514, 0.0014, 0.1673], ["Si", 0.9986, 0.7486, 0.1673], ["Ge", 0.2514, 0.5014, 0.1673], ["Si", 0.4986, 0.2486, 0.1673], ["Ge", 0.7514, 0.0014, 0.1673], ["Si", 0.4986, 0.7486, 0.1673], ["Ge", 0.7514, 0.5014, 0.1673], ["Si", 0.1236, 0.1264, 0.1255], ["Si", 0.3764, 0.3736, 0.1255], ["Si", 0.1236, 0.6264, 0.1255], ["Si", 0.3764, 0.8736, 0.1255], ["Si", 0.6236, 0.1264, 0.1255], ["Si", 0.8764, 0.3736, 0.1255], ["Si", 0.6236, 0.6264, 0.1255], ["Si", 0.8764, 0.8736, 0.1255], ["Si", 0.998, 0.004, 0.0819], ["Si", 0.2516, 0.2448, 0.0849], ["Si", 0.0047, 0.5017, 0.0837], ["Si", 0.2488, 0.7475, 0.0833], ["Si", 0.5018, 0.9971, 0.0853], ["Si", 0.7562, 0.2473, 0.0848], ["Si", 0.5017, 0.5034, 0.0848], ["Si", 0.7515, 0.7509, 0.0828], ["Ge", 0.1316, 0.3706, 0.0417], ["Si", 0.3768, 0.1182, 0.0447], ["Ge", 0.1236, 0.8751, 0.0401], ["Si", 0.378, 0.6232, 0.0421], ["Ge", 0.6325, 0.3763, 0.0447], ["Si", 0.878, 0.1344, 0.0385], ["Ge", 0.6234, 0.8779, 0.04], ["Si", 0.8909, 0.6368, 0.0424], ["Si", 0.9927, 0.2749, 0.9972], ["Ge", 0.2709, 0.9821, 0.9961], ["Si", 0.0142, 0.7487, 0.9948], ["Ge", 0.302, 0.4507, 0.0003], ["Si", 0.5059, 0.2417, 0.0081], ["Ge", 0.7259, 0.0337, 0.9949], ["Si", 0.4765, 0.7671, 0.0008], ["Ge", 0.7873, 0.4871, 0.003], ["O", 0.8734, 0.8805, 0.4316], ["La", 0.9672, 0.2328, 0.5076], ["O", 0.8959, 0.3781, 0.9798], ["O", 0.2878, 0.2635, 0.6081], ["O", 0.2226, 0.0275, 0.9459], ["La", 0.525, 0.106, 0.8011], ["Al", 0.6855, 0.7467, 0.6257], ["O", 0.6735, 0.5078, 0.8124], ["O", 0.0943, 0.9016, 0.7336], ["N", 0.7632, 0.999, 0.9427], ["Al", 0.2844, 0.379, 0.7306], ["La", 0.011, 0.8896, 0.7981], ["La", 0.4783, 0.6275, 0.6797], ["O", 0.2451, 0.4758, 0.7719], ["O", 0.0916, 0.6125, 0.5817], ["La", 0.8898, 0.5774, 0.7904], ["La", 0.2958, 0.9335, 0.8797], ["O", 0.62, 0.1175, 0.4341], ["Al", 0.1865, 0.6155, 0.9331], ["O", 0.032, 0.0422, 0.462], ["La", 0.4621, 0.8917, 0.5693], ["O", 0.7974, 0.0109, 0.7039], ["O", 0.547, 0.689, 0.9666], ["O", 0.9314, 0.4271, 0.6425], ["O", 0.8277, 0.1501, 0.5531], ["O", 0.9612, 0.456, 0.4617], ["O", 0.226, 0.2269, 0.4647], ["O", 0.9329, 0.4209, 0.8336], ["O", 0.1688, 0.4263, 0.6951], ["O", 0.4155, 0.1028, 0.5261], ["La", 0.3213, 0.2957, 0.5349], ["O", 0.4124, 0.1159, 0.8833], ["O", 0.3714, 0.3762, 0.431], ["O", 0.0878, 0.5623, 0.8954], ["O", 0.3473, 0.7321, 0.5979], ["O", 0.2332, 0.225, 0.7386], ["O", 0.7485, 0.5453, 0.9536], ["La", 0.8239, 0.5548, 0.684], ["O", 0.2191, 0.3245, 0.8624], ["La", 0.2466, 0.0136, 0.4884], ["La", 0.4952, 0.7451, 0.4585], ["O", 0.9571, 0.6865, 0.716], ["N", 0.3169, 0.0052, 0.7938], ["O", 0.4462, 0.7213, 0.521], ["Al", 0.4233, 0.697, 0.8806], ["O", 0.8704, 0.416, 0.7411], ["La", 0.2134, 0.4823, 0.6234], ["O", 0.7653, 0.2736, 0.4662], ["O", 0.0748, 0.6886, 0.8002], ["O", 0.7278, 0.5208, 0.5364], ["La", 0.6447, 0.7232, 0.8303], ["La", 0.1918, 0.1818, 0.8119], ["O", 0.2929, 0.717, 0.9122], ["La", 0.6773, 0.8462, 0.731], ["La", 0.537, 0.4876, 0.9387], ["La", 0.2302, 0.5416, 0.8395], ["O", 0.2457, 0.9098, 0.5483], ["O", 0.8725, 0.1989, 0.8884], ["Al", 0.6906, 0.1331, 0.707], ["O", 0.3576, 0.9393, 0.6494], ["Al", 0.387, 0.8453, 0.7895], ["O", 0.8194, 0.7943, 0.7904], ["N", 0.4145, 0.3317, 0.9786], ["La", 0.8428, 0.2308, 0.8176], ["La", 0.8979, 0.4685, 0.8998], ["O", 0.0042, 0.1574, 0.7802], ["La", 0.0201, 0.277, 0.7127], ["La", 0.1813, 0.0753, 0.6024], ["La", 0.6174, 0.1508, 0.5435], ["La", 0.9592, 0.8796, 0.6754], ["La", 0.9771, 0.05, 0.922], ["N", 0.4653, 0.5372, 0.8728], ["O", 0.6507, 0.6151, 0.727], ["O", 0.098, 0.0064, 0.8597], ["La", 0.2735, 0.247, 0.9223], ["O", 0.1278, 0.8838, 0.6353], ["O", 0.6446, 0.363, 0.8894], ["O", 0.5552, 0.7917, 0.8896], ["O", 0.5327, 0.5265, 0.4582], ["La", 0.1671, 0.6583, 0.7337], ["O", 0.5412, 0.06, 0.7018], ["Al", 0.5674, 0.4303, 0.8464], ["O", 0.113, 0.6523, 0.9784], ["O", 0.024, 0.1455, 0.6514], ["La", 0.7483, 0.498, 0.4722], ["O", 0.5492, 0.8797, 0.7853], ["O", 0.4233, 0.4852, 0.6308], ["O", 0.8446, 0.7395, 0.636], ["O", 0.4356, 0.3991, 0.7133], ["O", 0.344, 0.7952, 0.7399], ["O", 0.4523, 0.9569, 0.4549], ["O", 0.7029, 0.258, 0.6729], ["O", 0.5154, 0.3206, 0.8105], ["La", 0.2776, 0.998, 0.7221], ["O", 0.6905, 0.0872, 0.8398], ["La", 0.8649, 0.2395, 0.6162], ["O", 0.6554, 0.5842, 0.6337], ["La", 0.8971, 0.5531, 0.5807], ["N", 0.3552, 0.7534, 0.8333], ["O", 0.314, 0.4987, 0.5504], ["O", 0.6299, 0.7654, 0.5763], ["O", 0.2741, 0.4855, 0.9472], ["O", 0.0641, 0.2225, 0.9577], ["La", 0.6463, 0.146, 0.9039], ["Al", 0.5238, 0.9745, 0.6548], ["Al", 0.2656, 0.8028, 0.6374], ["O", 0.2549, 0.6731, 0.669], ["O", 0.1439, 0.1559, 0.54], ["O", 0.7976, 0.6634, 0.8768], ["O", 0.9555, 0.3629, 0.5614], ["O", 0.944, 0.8201, 0.959], ["N", 0.5557, 0.0714, 0.6088], ["N", 0.59, 0.8225, 0.6639], ["La", 0.4906, 0.2762, 0.6382], ["O", 0.7156, 0.7136, 0.4569], ["O", 0.1227, 0.6155, 0.4341], ["La", 0.735, 0.77, 0.9344], ["O", 0.266, 0.7802, 0.462], ["La", 0.6176, 0.4002, 0.7515], ["La", 0.2294, 0.6906, 0.536], ["La", 0.5287, 0.5598, 0.5691], ["O", 0.3874, 0.8715, 0.9817], ["O", 0.5334, 0.3251, 0.5675], ["O", 0.6858, 0.193, 0.7574], ["O", 0.6016, 0.1567, 0.981]]}, "structure_after_r2scan": {"lattice_angstrom": [[10.99, 0.0, 0.0], [0.0, 10.99, 0.0], [0.0, 0.0, 32.84]], "sites_fractional": [["Si", 0.9716, 0.9843, 0.4207], ["Si", 0.2692, 0.2697, 0.4196], ["Si", 0.0173, 0.5147, 0.4205], ["Si", 0.2145, 0.725, 0.4185], ["Si", 0.5143, 0.0227, 0.416], ["Si", 0.7223, 0.2201, 0.4209], ["Si", 0.4719, 0.4745, 0.416], ["Si", 0.7751, 0.7739, 0.4162], ["Ge", 0.119, 0.3691, 0.3792], ["Si", 0.3746, 0.131, 0.3766], ["Ge", 0.115, 0.8748, 0.3785], ["Si", 0.3686, 0.626, 0.377], ["Ge", 0.6215, 0.3682, 0.3778], ["Si", 0.8711, 0.1262, 0.3788], ["Ge", 0.6235, 0.8754, 0.376], ["Si", 0.8809, 0.6272, 0.3775], ["Si", 0.996, 0.2472, 0.3355], ["Ge", 0.2495, 0.9995, 0.3357], ["Si", 0.9989, 0.7491, 0.3338], ["Ge", 0.2457, 0.4965, 0.3346], ["Si", 0.4982, 0.2484, 0.3335], ["Ge", 0.7516, 0.0025, 0.3338], ["Si", 0.497, 0.7477, 0.3349], ["Ge", 0.7511, 0.5008, 0.3358], ["Si", 0.1236, 0.1264, 0.2928], ["Si", 0.3764, 0.3736, 0.2928], ["Si", 0.1236, 0.6264, 0.2928], ["Si", 0.3764, 0.8736, 0.2928], ["Si", 0.6236, 0.1264, 0.2928], ["Si", 0.8764, 0.3736, 0.2928], ["Si", 0.6236, 0.6264, 0.2928], ["Si", 0.8764, 0.8736, 0.2928], ["Si", 0.9986, 0.0014, 0.2519], ["Si", 0.2514, 0.2486, 0.2519], ["Si", 0.9986, 0.5014, 0.2519], ["Si", 0.2514, 0.7486, 0.2519], ["Si", 0.4986, 0.0014, 0.2519], ["Si", 0.7514, 0.2486, 0.2519], ["Si", 0.4986, 0.5014, 0.2519], ["Si", 0.7514, 0.7486, 0.2519], ["Ge", 0.1236, 0.3736, 0.2101], ["Si", 0.3764, 0.1264, 0.2101], ["Ge", 0.1236, 0.8736, 0.2101], ["Si", 0.3764, 0.6264, 0.2101], ["Ge", 0.6236, 0.3736, 0.2101], ["Si", 0.8764, 0.1264, 0.2101], ["Ge", 0.6236, 0.8736, 0.2101], ["Si", 0.8764, 0.6264, 0.2101], ["Si", 0.9986, 0.2486, 0.1673], ["Ge", 0.2514, 0.0014, 0.1673], ["Si", 0.9986, 0.7486, 0.1673], ["Ge", 0.2514, 0.5014, 0.1673], ["Si", 0.4986, 0.2486, 0.1673], ["Ge", 0.7514, 0.0014, 0.1673], ["Si", 0.4986, 0.7486, 0.1673], ["Ge", 0.7514, 0.5014, 0.1673], ["Si", 0.1236, 0.1264, 0.1255], ["Si", 0.3764, 0.3736, 0.1255], ["Si", 0.1236, 0.6264, 0.1255], ["Si", 0.3764, 0.8736, 0.1255], ["Si", 0.6236, 0.1264, 0.1255], ["Si", 0.8764, 0.3736, 0.1255], ["Si", 0.6236, 0.6264, 0.1255], ["Si", 0.8764, 0.8736, 0.1255], ["Si", 0.9975, 0.0035, 0.0823], ["Si", 0.2504, 0.2451, 0.0852], ["Si", 0.0045, 0.5015, 0.0841], ["Si", 0.2474, 0.7477, 0.0836], ["Si", 0.5007, 0.9976, 0.0856], ["Si", 0.7549, 0.2482, 0.085], ["Si", 0.5013, 0.5035, 0.0851], ["Si", 0.7506, 0.7513, 0.0833], ["Ge", 0.1293, 0.3698, 0.0421], ["Si", 0.3747, 0.1184, 0.0452], ["Ge", 0.1217, 0.8748, 0.0405], ["Si", 0.3744, 0.6211, 0.0428], ["Ge", 0.6296, 0.3761, 0.0449], ["Si", 0.8754, 0.1324, 0.0391], ["Ge", 0.6218, 0.8774, 0.0408], ["Si", 0.8876, 0.6353, 0.0433], ["Si", 0.9888, 0.2736, 0.9982], ["Ge", 0.2698, 0.982, 0.9969], ["Si", 0.0095, 0.7469, 0.9961], ["Ge", 0.2985, 0.4489, 0.0008], ["Si", 0.503, 0.242, 0.0087], ["Ge", 0.7212, 0.0332, 0.9951], ["Si", 0.4737, 0.7666, 0.0027], ["Ge", 0.783, 0.4868, 0.004], ["O", 0.8695, 0.8793, 0.4318], ["La", 0.9541, 0.2251, 0.5091], ["O", 0.8908, 0.3765, 0.982], ["O", 0.2728, 0.2577, 0.6088], ["O", 0.2219, 0.0287, 0.9472], ["La", 0.5055, 0.1057, 0.8048], ["Al", 0.6728, 0.746, 0.6255], ["O", 0.6562, 0.512, 0.8125], ["O", 0.0821, 0.8986, 0.7324], ["N", 0.7563, 0.9973, 0.9429], ["Al", 0.2665, 0.3765, 0.7307], ["La", 0.9965, 0.8922, 0.7975], ["La", 0.4636, 0.6255, 0.6792], ["O", 0.2236, 0.4697, 0.7726], ["O", 0.0759, 0.6052, 0.5803], ["La", 0.8758, 0.5771, 0.7901], ["La", 0.2835, 0.9317, 0.8788], ["O", 0.6195, 0.1167, 0.4331], ["Al", 0.1752, 0.6105, 0.9339], ["O", 0.0251, 0.0408, 0.462], ["La", 0.4476, 0.8877, 0.57], ["O", 0.7749, 0.0106, 0.7034], ["O", 0.5453, 0.6888, 0.9689], ["O", 0.9186, 0.4067, 0.6481], ["O", 0.8178, 0.1353, 0.5525], ["O", 0.9588, 0.461, 0.4618], ["O", 0.2279, 0.222, 0.4637], ["O", 0.9181, 0.4168, 0.8325], ["O", 0.1546, 0.4254, 0.6944], ["O", 0.403, 0.0925, 0.5276], ["La", 0.3109, 0.2901, 0.5354], ["O", 0.4055, 0.1145, 0.8816], ["O", 0.3678, 0.3781, 0.4303], ["O", 0.0747, 0.5538, 0.8973], ["O", 0.3311, 0.7242, 0.5973], ["O", 0.2159, 0.2224, 0.7382], ["O", 0.7426, 0.542, 0.9549], ["La", 0.8091, 0.5533, 0.684], ["O", 0.204, 0.3189, 0.8624], ["La", 0.2386, 0.0086, 0.488], ["La", 0.4914, 0.7454, 0.4596], ["O", 0.9416, 0.6812, 0.7171], ["N", 0.2998, 0.001, 0.7941], ["O", 0.4342, 0.7167, 0.521], ["Al", 0.4086, 0.6924, 0.8812], ["O", 0.8513, 0.4104, 0.7415], ["La", 0.2039, 0.4816, 0.6227], ["O", 0.7655, 0.2737, 0.4646], ["O", 0.0618, 0.6853, 0.8006], ["O", 0.7196, 0.5241, 0.5363], ["La", 0.6295, 0.7254, 0.8311], ["La", 0.1715, 0.1804, 0.8108], ["O", 0.2786, 0.7145, 0.9126], ["La", 0.6621, 0.8426, 0.7312], ["La", 0.5283, 0.4904, 0.9386], ["La", 0.2116, 0.5387, 0.8394], ["O", 0.2288, 0.9031, 0.5478], ["O", 0.8597, 0.2037, 0.8891], ["Al", 0.6673, 0.1311, 0.7074], ["O", 0.3442, 0.9355, 0.6466], ["Al", 0.3731, 0.8432, 0.7894], ["O", 0.8049, 0.796, 0.7901], ["N", 0.4111, 0.3317, 0.9792], ["La", 0.8247, 0.228, 0.8153], ["La", 0.8826, 0.457, 0.8991], ["O", 0.9831, 0.1376, 0.7831], ["La", 0.0002, 0.2825, 0.7078], ["La", 0.1643, 0.0695, 0.6016], ["La", 0.6055, 0.1427, 0.5435], ["La", 0.9443, 0.8862, 0.6749], ["La", 0.9666, 0.0523, 0.9218], ["N", 0.448, 0.5321, 0.874], ["O", 0.6366, 0.6115, 0.7265], ["O", 0.0847, 0.0036, 0.8615], ["La", 0.2684, 0.2472, 0.9216], ["O", 0.1131, 0.8794, 0.6349], ["O", 0.6373, 0.3672, 0.8893], ["O", 0.5424, 0.783, 0.8915], ["O", 0.5302, 0.5258, 0.458], ["La", 0.1514, 0.6583, 0.7333], ["O", 0.5177, 0.0605, 0.7002], ["Al", 0.555, 0.4321, 0.8469], ["O", 0.1079, 0.6502, 0.9798], ["O", 0.9991, 0.1303, 0.6504], ["La", 0.7451, 0.4973, 0.4725], ["O", 0.5341, 0.8807, 0.7853], ["O", 0.4135, 0.481, 0.6304], ["O", 0.8304, 0.7414, 0.6375], ["O", 0.4178, 0.4003, 0.7144], ["O", 0.3327, 0.7917, 0.7398], ["O", 0.45, 0.9584, 0.4545], ["O", 0.6802, 0.2576, 0.6741], ["O", 0.5043, 0.3212, 0.8117], ["La", 0.2668, 0.9964, 0.7218], ["O", 0.6775, 0.0839, 0.8409], ["La", 0.8392, 0.2263, 0.6166], ["O", 0.6462, 0.5827, 0.6323], ["La", 0.8817, 0.5457, 0.5825], ["N", 0.3467, 0.7529, 0.8339], ["O", 0.3006, 0.4932, 0.5502], ["O", 0.6175, 0.7654, 0.5764], ["O", 0.2656, 0.4826, 0.9483], ["O", 0.0569, 0.2217, 0.9581], ["La", 0.6406, 0.1483, 0.9043], ["Al", 0.5101, 0.9717, 0.6541], ["Al", 0.2504, 0.7989, 0.6364], ["O", 0.2419, 0.6712, 0.6687], ["O", 0.1338, 0.1531, 0.5389], ["O", 0.7847, 0.6614, 0.8775], ["O", 0.9308, 0.3544, 0.5637], ["O", 0.9377, 0.8179, 0.9608], ["N", 0.5494, 0.0677, 0.6086], ["N", 0.5744, 0.8192, 0.6637], ["La", 0.476, 0.2719, 0.6379], ["O", 0.7119, 0.7119, 0.4556], ["O", 0.123, 0.6148, 0.4334], ["La", 0.7286, 0.7672, 0.9346], ["O", 0.2618, 0.7823, 0.4611], ["La", 0.6002, 0.3983, 0.7516], ["La", 0.2163, 0.6852, 0.5346], ["La", 0.5173, 0.5565, 0.5686], ["O", 0.3842, 0.8699, 0.9833], ["O", 0.522, 0.3194, 0.567], ["O", 0.6629, 0.1883, 0.7579], ["O", 0.5978, 0.1552, 0.9822]]}, "definitions": "The barrier for holes is the channel's valence edge less the insulator's, and that for electrons is the insulator's conduction edge less the channel's. By our own rule, the glass's valence edge passes over one filled level for every 20 anions, which in oxides usually puts it 0.2 to 0.7 eV under the highest, and with nitrogen can put it further. Its conduction edge passes over up to as many empty levels that are spread over fewer than ten atoms.", "run_times": ["r²SCAN and HSE06 on the channel's crystal in our DFT code (8 atoms): 120 s on 16 vCPUs (Intel Xeon).", "melt, quench and vibrations of the glass with PET-MAD, 6 runs (97 atoms): 1,445 to 1,793 s each on 4 vCPUs (AMD EPYC).", "r²SCAN relaxation of the glass in our DFT code, 6 runs (97 atoms): 278 to 640 s each on 16 vCPUs (AMD EPYC, Intel Xeon).", "levels of the glass in our DFT code, once with HSE06 and twice with dielectric-dependent PBE0, 6 runs (97 atoms): 256 to 972 s each on 16 vCPUs (AMD EPYC, Intel Xeon).", "melt and quench of the insulator on the channel with PET-MAD, 10 runs (213 atoms): 917 to 1,190 s each on 16 vCPUs (AMD EPYC, Intel Xeon).", "r²SCAN relaxation of the stack in our DFT code, 10 runs (213 atoms): 337 to 644 s each on 16 vCPUs (Intel Xeon)."]}